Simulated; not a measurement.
{"formula": "SrCeScO4", "space_group": "Cmc2_1", "property": "relaxed structure and formation energy", "method": {"name": "r²SCAN+U (U = 1 eV on Ce)", "program": "dft", "known_error": "On oxides and halides of Ce and uranium in our tests, it missed measured formation enthalpies by 0.04 eV per atom on average."}, "notes": ["A learned potential took the relaxation's first steps, and DFT finished it. No distortion of lower symmetry was looked for, except any that an order of spins or orbitals brings, so the crystal may be unstable against one.", "The hull is built from a list of measured and predicted phases of these elements, in the same method. Most of those were relaxed by a learned potential and then loosely by DFT, which in a few left the potential's cell as it was.", "The energies of the metals with a U, and of O₂, F₂ and Cl₂, each have a shift that is fitted to measured formation enthalpies.", "A label such as O1 counts that element's sites, in the structure's order.", "Our list of phases has no other structure of this formula, so none was compared.", "The relaxed crystal is itself among the listed phases, one from the Materials Project.", "The electrons with a U may settle in several states, and this is the lowest that a search found in this cell. The moment on Ce is the spin alone, without the orbital moment, which opposes the spin and is usually larger.", "In our tests on UO₂, CeO₂ and CeF₃, the gap in r²SCAN+U was about 1 to 3 eV too narrow (against the measured gaps in Chen and Kaltsoyannis, J. Phys. Chem. C 126, 11426, 2022; Lukens et al., Chemical Science, 2023; and Itoh et al., Journal of Luminescence, 2009).", "r²SCAN+U can choose the wrong magnetic order, or give one to a crystal that really has none."], "caution": "Some of these results are doubtful; see the notes after them.", "structure": {"cell": {"a": 5.672, "b": 12.335, "c": 5.847}, "sites": [["Sr", "4a", 0, 0.1049, 0], ["Ce", "4a", 0, 0.3922, 0.026], ["Sc", "4a", 0, 0.2462, 0.5164], ["O", "4a", 0, 0.0834, 0.5779], ["O", "4a", 0, 0.4294, 0.4279], ["O", "8b", 0.2447, 0.273, 0.7709]], "relaxed_in": "r²SCAN+U (U = 1 eV on Ce)", "before_relaxation": {"source": "a calculated one from the Materials Project", "space_group": "Cmc2_1", "cell": {"a": 5.718, "b": 12.413, "c": 5.881}, "sites": [["Sr", "4a", 0, 0.1044, 0], ["Ce", "4a", 0, 0.3926, 0.0312], ["Sc", "4a", 0, 0.2449, 0.5198], ["O", "4a", 0, 0.0836, 0.5801], ["O", "4a", 0, 0.434, 0.4267], ["O", "8b", 0.2447, 0.2727, 0.7729]]}}, "values": {"formation_energy_eV_per_atom": -3.627, "energy_above_hull_meV_per_atom": 35, "band_gap_eV": 1.82, "gap_is_direct": false, "least_direct_gap_eV": 1.83, "density_g_per_cm3": 5.47, "volume_Å3_per_atom": 14.61, "magnetic_order": "ferromagnetic", "kind_of_order_is_decided_in_this_method": false, "net_moment_μB_per_formula_unit": 1.0, "dimensions_of_bonding": 3, "is_polar": true, "nearest_neighbours_Å": {"Sc–O": 2.04, "Ce–O": 2.27, "Sr–O": 2.37}, "neighbours": {"Sr": "8 O at 2.37 to 2.90 Å [1 more O at 3.39 Å]", "Ce": "8 O (4 at 2.27 to 2.51 and 4 at 2.87 to 2.88 Å) [1 more O at 3.53 Å]", "Sc": "6 O (5 at 2.04 to 2.06 and 1 at 2.32 Å) [ScO₆ octahedron, uneven bonds, angles 85 to 93°]", "O1": "1 Sc at 2.04 Å, 2 Sr at 2.37 and 2.48 Å and 2 Ce at 2.87 Å", "O2": "2 Ce at 2.27 and 2.39 Å, 1 Sc at 2.32 Å and 2 Sr at 2.90 Å", "O3": "2 Sc at 2.05 and 2.06 Å (164° apart), 2 Ce at 2.51 and 2.88 Å and 2 Sr at 2.62 and 2.83 Å"}, "shortest_distances_of_other_pairs_Å": {"Ce–Sc": 3.31, "Sr–Sc": 3.32, "Sr–Ce": 3.55, "Sr–Sr": 3.9, "Ce–Ce": 3.95}, "lowest_mixture_of_other_formulas": [{"formula": "CeScO3", "space_group": "Pnma", "share_of_atoms": 0.714, "formation_energy_eV_per_atom": -3.907, "structure_is_from": "the Materials Project"}, {"formula": "SrO", "space_group": "Fm-3m", "share_of_atoms": 0.286, "formation_energy_eV_per_atom": -3.05, "structure_is_from": "the Materials Project"}], "energy_above_that_mixture_meV_per_atom": 35}, "notes_on_the_results": {"notes": ["Another state ties with parallel spins, which are shown by convention.", "The lowest orders that were compared lie within 1 meV per magnetic atom of each other, so in this method the crystal would order only below about 10 K, if at all, unless other pairs of spins couple more strongly.", "Through its 8 O, Sr shares faces with 3 Ce and 3 Sc, edges with 2 Ce and 1 Sc, and corners with 8 Sr, 2 Ce and 1 Sc. Through its 8 O, Ce shares faces with 3 Sr and 3 Sc, edges with 2 Sr and 1 Sc, and corners with 2 Sr, 8 Ce and 1 Sc. Through its 6 O, Sc shares faces with 3 Sr and 3 Ce, edges with 1 Sr and 1 Ce, and corners with 1 Sr, 1 Ce and 4 Sc (Sc–O–Sc 164°).", "The formation energy is relative to fcc Sr (ferromagnetic in r²SCAN, unlike the real metal; the moments lower that metal by about 8 meV per Sr atom), Ce's fitted energy, hcp Sc (ferromagnetic in r²SCAN, unlike the real metal; the moments lower that metal by about 40 meV per Sc atom) and O₂'s fitted energy.", "The magnetic order is undecided, since the lowest states are too close to rank with confidence.", "Occupations of the f shells' natural orbitals, out of 1 for each spin, with U = 1 eV on Ce: Ce, majority 0.99, 0.03, 0.02 × 3, 0.01 × 2 and minority 0.02 × 4, 0.01 × 3.", "The band gap is indirect, from Γ to the zone-boundary point k = (0.5, 0.5, 0). Both edges of the gap belong to the majority spin. The least direct gap within one spin lies at Γ. Here k is in the reciprocal axes of the conventional cell."]}, "run_times": {"relaxation_and_ground_state": ["The learned potential PET-MAD, first guess at the structure, which DFT may not use (14 atoms): 11 s on 4 vCPUs (Intel Xeon).", "r²SCAN+U single point, 10 runs: from 27 s (14 atoms, 36 k-points, light settings) to 2.1 min (14 atoms, 48 k-points, spin-polarised) on 4 vCPUs (Intel Xeon), summing to 13 min.", "r²SCAN+U single point, 7 runs (spin-polarised): from 19 s (28 atoms, 24 k-points, light settings) to 2.7 min (28 atoms, 100 k-points) on 16 vCPUs (Intel Xeon), summing to 6.0 min.", "r²SCAN+U search for the lowest filling of the orbitals, 2 runs (14 atoms, 3×3×3 k-mesh, spin-polarised, light settings): 71 to 84 s each on 4 vCPUs (Intel Xeon).", "r²SCAN+U relaxation (14 atoms, 48 k-points, spin-polarised, 7 steps): 2.2 min on 16 vCPUs (Intel Xeon).", "r²SCAN+U single point with band energies, 2 runs (14 atoms, 200 k-points, spin-polarised): 72 s (bands at 20 k-points) and 1.7 min (bands at 76 k-points) on 16 vCPUs (Intel Xeon).", "Together these used 4.0 vCPU-hours."]}}